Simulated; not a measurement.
{"material": "amorphous Ga₀.₆Al₀.₄O₁.₀₉N₀.₂₇ on Si", "family": "amorphous insulators on silicon, germanium and other cubic channels", "design": {"channel": "Si", "host": "Ga", "guest": "Al", "share": 0.4, "nitrogen": 0.2}, "what": "one periodic stack of amorphous Ga₀.₆Al₀.₄O₁.₀₉N₀.₂₇ and Si(001), with two interfaces", "formula": "Al24Ga36N20O76Si88", "method": "A stack is periodic, with two abrupt interfaces on Si(001), and has no native oxide, interlayer, hydrogen or fixed charge. The insulator has just enough extra anions to take the electrons of the faces' cut bonds. The insulator was melted and quenched between the faces by the learned potential PET-MAD, with every mass set to 25 u, under restraints that keep the channel whole, its back bonds free of anions, the anions apart and the film unpolarised. Then r²SCAN relaxed it for up to about eight steps at one k-point, with the channel's inner planes held, and lined up the two sides by the potentials at their atoms. The insulator's edges are medians over 6 cells of the glass alone, which PET-MAD quenched and r²SCAN relaxed. They are from PBE0 with 1/ε∞ of exact exchange, in one snapshot of PET-MAD's zero-point and 300 K vibrations. The channel's edges are HSE06's at r²SCAN's lattice, with the valence edge raised as spin–orbit coupling raises r²SCAN's. The code is our DFT code, but for the channel's lattice and spin–orbit shift and the glass's ε∞, which are VASP's.", "check_against_measurements": {"summary": "This method failed its check, against internal photoemission from one group on 12 channels and photoemission from seven groups on silicon. Between channels, a change in the insulator's conduction edge over the channel's valence edge was 0.68 eV off (root mean square), where 0.5 was allowed and predicting no change gives 0.70. A change of insulator was 0.69 eV off for electrons, against 0.64, and 0.87 for holes, against 0.92. Without silica, both were about twice as far off as predicting no change. Against internal photoemission, the conduction edges of insulators other than silica lay 0.5 eV too low on silicon, on average, and 0.5 eV too high on germanium. Barriers for holes were 0.7 eV too high on average, and Al₂O₃'s and HfO₂'s on silicon 0.9 to 2.3 eV too high. Nine of the alloy channels weren't compared, SiGe among them. The channel's gap, which the barrier for electrons subtracts, is unchecked, as are the density, the permittivity and the bonds.", "properties": {}}, "caveats": ["The potential feels no long-range field, and it sets where the ions near the interface end up, and so the interface's dipole. Melting eight pairs again in r²SCAN moved their mean barriers by up to 0.7 eV, and the standard errors leave that out.", "A stack has a gap if r²SCAN gives it over 0.3 eV at its one k-point. The others are averaged in, and the mean is unsound if they are the majority.", "By our own rule, a cell is partly crystallised if its cations' strongest Bragg peak is over half a perfect crystal's. Glassy ones have 0.15 to 0.4 of it, and some lie between.", "The hybrid's gaps of these glasses can miss those of real films by about 2 eV either way. Silica's is 9.9 eV against a measured 8.9 (Afanas'ev and Stesmans, 2000)."], "this_stack": {"electron_barrier_ev": null, "hole_barrier_ev": null, "r2scan_gap_at_one_k_point_ev": 0.253}, "mean_of_all_stacks": {"electron_barrier_ev": null, "hole_barrier_ev": null, "percent_with_a_gap": 10.0}, "partly_crystallised": false, "strongest_bragg_peak_of_the_cations": 0.236, "mean_atom_of_the_channel_faces": {"bonds_to_insulator_anions": 2.0, "bonds_to_insulator_cations": 0.125, "bonds_along_the_face": 0.0, "share_with_under_four_bonds": 0.0}, "largest_force_left_ev_angstrom": 0.14, "quench_ps": 14.7, "structure_from_learned_potential": {"lattice_angstrom": [[10.88, 0.0, 0.0], [0.0, 10.88, 0.0], [0.0, 0.0, 33.107]], "sites_fractional": [["Si", 0.0234, 0.02, 0.4069], ["Si", 0.2257, 0.2379, 0.4083], ["Si", 0.032, 0.51, 0.4127], ["Si", 0.2377, 0.7195, 0.4119], ["Si", 0.5182, 0.0241, 0.4168], ["Si", 0.7319, 0.2212, 0.4074], ["Si", 0.5263, 0.5039, 0.4116], ["Si", 0.7189, 0.7228, 0.4153], ["Si", 0.1254, 0.377, 0.3662], ["Si", 0.3797, 0.128, 0.3725], ["Si", 0.1308, 0.8671, 0.3712], ["Si", 0.379, 0.6137, 0.3708], ["Si", 0.6335, 0.373, 0.3682], ["Si", 0.8751, 0.1183, 0.3669], ["Si", 0.6178, 0.8719, 0.3737], ["Si", 0.873, 0.6193, 0.3753], ["Si", 0.9968, 0.2504, 0.3275], ["Si", 0.2539, 0.9994, 0.3304], ["Si", 0.9963, 0.7476, 0.331], ["Si", 0.2531, 0.4999, 0.3274], ["Si", 0.4996, 0.2513, 0.3291], ["Si", 0.7444, 0.992, 0.3293], ["Si", 0.4971, 0.7491, 0.3302], ["Si", 0.7561, 0.5012, 0.329], ["Si", 0.125, 0.125, 0.2875], ["Si", 0.375, 0.375, 0.2875], ["Si", 0.125, 0.625, 0.2875], ["Si", 0.375, 0.875, 0.2875], ["Si", 0.625, 0.125, 0.2875], ["Si", 0.875, 0.375, 0.2875], ["Si", 0.625, 0.625, 0.2875], ["Si", 0.875, 0.875, 0.2875], ["Si", 0.0, 0.0, 0.2465], ["Si", 0.25, 0.25, 0.2465], ["Si", 0.0, 0.5, 0.2465], ["Si", 0.25, 0.75, 0.2465], ["Si", 0.5, 0.0, 0.2465], ["Si", 0.75, 0.25, 0.2465], ["Si", 0.5, 0.5, 0.2465], ["Si", 0.75, 0.75, 0.2465], ["Si", 0.125, 0.375, 0.2054], ["Si", 0.375, 0.125, 0.2054], ["Si", 0.125, 0.875, 0.2054], ["Si", 0.375, 0.625, 0.2054], ["Si", 0.625, 0.375, 0.2054], ["Si", 0.875, 0.125, 0.2054], ["Si", 0.625, 0.875, 0.2054], ["Si", 0.875, 0.625, 0.2054], ["Si", 0.0, 0.25, 0.1643], ["Si", 0.25, 0.0, 0.1643], ["Si", 0.0, 0.75, 0.1643], ["Si", 0.25, 0.5, 0.1643], ["Si", 0.5, 0.25, 0.1643], ["Si", 0.75, 0.0, 0.1643], ["Si", 0.5, 0.75, 0.1643], ["Si", 0.75, 0.5, 0.1643], ["Si", 0.125, 0.125, 0.1232], ["Si", 0.375, 0.375, 0.1232], ["Si", 0.125, 0.625, 0.1232], ["Si", 0.375, 0.875, 0.1232], ["Si", 0.625, 0.125, 0.1232], ["Si", 0.875, 0.375, 0.1232], ["Si", 0.625, 0.625, 0.1232], ["Si", 0.875, 0.875, 0.1232], ["Si", 0.9934, 0.0052, 0.0803], ["Si", 0.2466, 0.2521, 0.0798], ["Si", 0.0028, 0.4983, 0.0796], ["Si", 0.2473, 0.7498, 0.0823], ["Si", 0.4959, 0.0085, 0.0807], ["Si", 0.7533, 0.2432, 0.0809], ["Si", 0.5016, 0.5025, 0.0827], ["Si", 0.7475, 0.7492, 0.0813], ["Si", 0.1264, 0.3738, 0.0347], ["Si", 0.3692, 0.1309, 0.0365], ["Si", 0.1151, 0.8713, 0.0422], ["Si", 0.3789, 0.6293, 0.0416], ["Si", 0.6236, 0.3705, 0.044], ["Si", 0.8702, 0.1237, 0.0333], ["Si", 0.6221, 0.88, 0.0417], ["Si", 0.8657, 0.6167, 0.0397], ["Si", 0.9773, 0.2705, 0.9899], ["Si", 0.2539, 0.9765, 0.0008], ["Si", 0.9694, 0.7632, 0.001], ["Si", 0.2795, 0.4926, 0.9981], ["Si", 0.4843, 0.2829, 0.9979], ["Si", 0.745, 0.9769, 0.9922], ["Si", 0.4787, 0.7809, 0.0001], ["Si", 0.7562, 0.4697, 0.9986], ["Ga", 0.4596, 0.3708, 0.4974], ["N", 0.4505, 0.0587, 0.5777], ["Ga", 0.9301, 0.4973, 0.7104], ["Ga", 0.4513, 0.5736, 0.7031], ["O", 0.5689, 0.2091, 0.8765], ["Al", 0.4561, 0.1076, 0.8605], ["O", 0.9354, 0.6589, 0.7313], ["O", 0.5666, 0.7067, 0.6842], ["Al", 0.8958, 0.8242, 0.93], ["Ga", 0.8591, 0.5083, 0.8321], ["O", 0.6998, 0.9028, 0.5643], ["Ga", 0.8947, 0.251, 0.8141], ["O", 0.179, 0.6919, 0.7605], ["Al", 0.9356, 0.3076, 0.9014], ["Ga", 0.0722, 0.766, 0.7225], ["O", 0.5733, 0.8078, 0.8677], ["O", 0.125, 0.1278, 0.4142], ["O", 0.1673, 0.4251, 0.5326], ["Al", 0.2629, 0.9426, 0.9111], ["O", 0.3759, 0.1936, 0.7639], ["O", 0.3312, 0.893, 0.8092], ["O", 0.6909, 0.5343, 0.8678], ["O", 0.3096, 0.768, 0.4509], ["O", 0.9681, 0.5394, 0.5728], ["O", 0.0101, 0.4322, 0.4546], ["Al", 0.32, 0.0629, 0.7977], ["Ga", 0.6344, 0.3746, 0.7174], ["O", 0.5434, 0.9738, 0.7219], ["O", 0.3816, 0.8348, 0.6364], ["Ga", 0.5289, 0.1069, 0.7596], ["O", 0.2841, 0.7804, 0.8956], ["O", 0.2427, 0.3, 0.4521], ["O", 0.7903, 0.2742, 0.4514], ["O", 0.4831, 0.1467, 0.6578], ["Ga", 0.8693, 0.9334, 0.5721], ["N", 0.4219, 0.972, 0.8916], ["O", 0.4856, 0.3947, 0.828], ["O", 0.1299, 0.6194, 0.425], ["Al", 0.6131, 0.0749, 0.6832], ["O", 0.9844, 0.8856, 0.7529], ["Al", 0.5373, 0.7889, 0.6401], ["Ga", 0.5199, 0.4847, 0.9443], ["O", 0.1448, 0.0251, 0.8826], ["N", 0.9399, 0.0002, 0.6162], ["N", 0.4286, 0.3572, 0.5949], ["N", 0.265, 0.4367, 0.8007], ["O", 0.6111, 0.9398, 0.6432], ["Ga", 0.4298, 0.3099, 0.6531], ["Ga", 0.3268, 0.7417, 0.7831], ["Ga", 0.925, 0.3165, 0.4814], ["N", 0.0118, 0.2221, 0.9423], ["Ga", 0.3497, 0.6588, 0.5392], ["O", 0.1578, 0.8215, 0.5975], ["Al", 0.4007, 0.3553, 0.7812], ["O", 0.437, 0.7173, 0.7427], ["Ga", 0.8761, 0.7696, 0.4955], ["O", 0.3684, 0.8801, 0.9918], ["Al", 0.6085, 0.7725, 0.5533], ["Al", 0.8531, 0.1359, 0.6305], ["Ga", 0.989, 0.4308, 0.6148], ["N", 0.965, 0.8896, 0.5267], ["Ga", 0.6442, 0.3507, 0.851], ["O", 0.1482, 0.0715, 0.793], ["O", 0.0191, 0.5031, 0.8093], ["O", 0.8716, 0.3803, 0.9833], ["O", 0.9329, 0.967, 0.9148], ["Ga", 0.6675, 0.1685, 0.9236], ["O", 0.7008, 0.8095, 0.7556], ["N", 0.1884, 0.0001, 0.9564], ["O", 0.2243, 0.5054, 0.8748], ["O", 0.5786, 0.2514, 0.5225], ["N", 0.6736, 0.0077, 0.9462], ["Al", 0.145, 0.1324, 0.8449], ["N", 0.7736, 0.3664, 0.8131], ["Ga", 0.148, 0.5246, 0.7711], ["Ga", 0.8502, 0.7614, 0.7676], ["O", 0.4533, 0.9791, 0.458], ["Al", 0.4063, 0.82, 0.8572], ["O", 0.2418, 0.9356, 0.5136], ["O", 0.775, 0.1234, 0.6769], ["O", 0.3074, 0.1582, 0.8425], ["O", 0.005, 0.7296, 0.9546], ["O", 0.8389, 0.3743, 0.5252], ["O", 0.7024, 0.4584, 0.5798], ["N", 0.2149, 0.0603, 0.6444], ["Ga", 0.8726, 0.2165, 0.7174], ["Ga", 0.1316, 0.4091, 0.8407], ["O", 0.8466, 0.8585, 0.9837], ["O", 0.5678, 0.2558, 0.9581], ["O", 0.8152, 0.1053, 0.5146], ["N", 0.6855, 0.5143, 0.9548], ["Ga", 0.5573, 0.6417, 0.4892], ["O", 0.4758, 0.4069, 0.4452], ["Ga", 0.1742, 0.1757, 0.682], ["Ga", 0.6084, 0.0245, 0.5931], ["Ga", 0.6997, 0.7079, 0.8571], ["O", 0.1807, 0.6787, 0.5253], ["Ga", 0.2722, 0.4362, 0.5831], ["O", 0.3879, 0.6693, 0.8298], ["O", 0.5685, 0.688, 0.5973], ["O", 0.617, 0.202, 0.7255], ["Al", 0.3649, 0.8776, 0.4859], ["O", 0.7823, 0.7981, 0.4526], ["O", 0.4899, 0.4447, 0.7447], ["Ga", 0.5369, 0.5027, 0.582], ["O", 0.2922, 0.5868, 0.673], ["O", 0.8219, 0.679, 0.8175], ["Ga", 0.5556, 0.8999, 0.9221], ["N", 0.0319, 0.1437, 0.7098], ["O", 0.5325, 0.7602, 0.9545], ["O", 0.3408, 0.2604, 0.5214], ["N", 0.6126, 0.6178, 0.4364], ["N", 0.0328, 0.2616, 0.8514], ["Al", 0.4478, 0.2132, 0.5588], ["O", 0.7231, 0.1508, 0.5951], ["O", 0.7142, 0.6753, 0.5257], ["O", 0.8911, 0.1356, 0.774], ["N", 0.4716, 0.7755, 0.5184], ["O", 0.4358, 0.5457, 0.8999], ["O", 0.3056, 0.6089, 0.592], ["Ga", 0.0941, 0.9412, 0.6348], ["O", 0.1324, 0.7976, 0.6719], ["Al", 0.0243, 0.0494, 0.7572], ["O", 0.8975, 0.2886, 0.6104], ["O", 0.9152, 0.4719, 0.8907], ["O", 0.8029, 0.7159, 0.9039], ["O", 0.9682, 0.9886, 0.4507], ["Al", 0.0709, 0.5603, 0.5296], ["O", 0.2755, 0.3192, 0.6813], ["Ga", 0.2756, 0.6187, 0.9138], ["N", 0.631, 0.1243, 0.4328], ["Al", 0.5682, 0.8084, 0.7288], ["O", 0.9368, 0.6144, 0.5036], ["Al", 0.1908, 0.2867, 0.5012], ["Al", 0.3743, 0.51, 0.8468], ["O", 0.2224, 0.5792, 0.9629], ["O", 0.7795, 0.2671, 0.8973], ["O", 0.5363, 0.4351, 0.6715], ["Al", 0.0548, 0.0605, 0.929], ["N", 0.4715, 0.5243, 0.5254], ["N", 0.4026, 0.409, 0.9793], ["Ga", 0.1372, 0.8429, 0.5418], ["Ga", 0.6833, 0.162, 0.4857], ["Al", 0.2527, 0.727, 0.6352], ["O", 0.0095, 0.5193, 0.6608], ["Ga", 0.8172, 0.5409, 0.5427], ["Al", 0.9609, 0.0505, 0.4983], ["N", 0.8082, 0.3789, 0.714], ["O", 0.0454, 0.2009, 0.5004], ["Ga", 0.3695, 0.0221, 0.627], ["O", 0.0997, 0.4549, 0.7238], ["Ga", 0.7661, 0.2979, 0.5702], ["Al", 0.7859, 0.5509, 0.9128], ["O", 0.4984, 0.0552, 0.8104], ["O", 0.1567, 0.4003, 0.6206], ["Al", 0.1773, 0.4607, 0.6745]]}, "structure_after_r2scan": {"lattice_angstrom": [[10.88, 0.0, 0.0], [0.0, 10.88, 0.0], [0.0, 0.0, 33.107]], "sites_fractional": [["Si", 0.027, 0.0137, 0.4076], ["Si", 0.2243, 0.2329, 0.4089], ["Si", 0.0375, 0.5186, 0.4166], ["Si", 0.2444, 0.7251, 0.4117], ["Si", 0.5228, 0.0286, 0.4174], ["Si", 0.739, 0.2249, 0.4063], ["Si", 0.5296, 0.5051, 0.4108], ["Si", 0.7196, 0.7272, 0.4157], ["Si", 0.1229, 0.3768, 0.3693], ["Si", 0.381, 0.1285, 0.3733], ["Si", 0.1348, 0.8674, 0.3706], ["Si", 0.3803, 0.6133, 0.3712], ["Si", 0.6365, 0.3743, 0.3678], ["Si", 0.8789, 0.1152, 0.3678], ["Si", 0.6183, 0.8742, 0.3744], ["Si", 0.8753, 0.6219, 0.3775], ["Si", 0.9973, 0.251, 0.3282], ["Si", 0.2556, 0.0015, 0.33], ["Si", 0.9981, 0.7475, 0.3312], ["Si", 0.2514, 0.499, 0.3283], ["Si", 0.5003, 0.2517, 0.3291], ["Si", 0.7451, 0.9924, 0.3293], ["Si", 0.4979, 0.7496, 0.3302], ["Si", 0.759, 0.5033, 0.3292], ["Si", 0.125, 0.125, 0.2875], ["Si", 0.375, 0.375, 0.2875], ["Si", 0.125, 0.625, 0.2875], ["Si", 0.375, 0.875, 0.2875], ["Si", 0.625, 0.125, 0.2875], ["Si", 0.875, 0.375, 0.2875], ["Si", 0.625, 0.625, 0.2875], ["Si", 0.875, 0.875, 0.2875], ["Si", 0.0, 0.0, 0.2465], ["Si", 0.25, 0.25, 0.2465], ["Si", 0.0, 0.5, 0.2465], ["Si", 0.25, 0.75, 0.2465], ["Si", 0.5, 0.0, 0.2465], ["Si", 0.75, 0.25, 0.2465], ["Si", 0.5, 0.5, 0.2465], ["Si", 0.75, 0.75, 0.2465], ["Si", 0.125, 0.375, 0.2054], ["Si", 0.375, 0.125, 0.2054], ["Si", 0.125, 0.875, 0.2054], ["Si", 0.375, 0.625, 0.2054], ["Si", 0.625, 0.375, 0.2054], ["Si", 0.875, 0.125, 0.2054], ["Si", 0.625, 0.875, 0.2054], ["Si", 0.875, 0.625, 0.2054], ["Si", 0.0, 0.25, 0.1643], ["Si", 0.25, 0.0, 0.1643], ["Si", 0.0, 0.75, 0.1643], ["Si", 0.25, 0.5, 0.1643], ["Si", 0.5, 0.25, 0.1643], ["Si", 0.75, 0.0, 0.1643], ["Si", 0.5, 0.75, 0.1643], ["Si", 0.75, 0.5, 0.1643], ["Si", 0.125, 0.125, 0.1232], ["Si", 0.375, 0.375, 0.1232], ["Si", 0.125, 0.625, 0.1232], ["Si", 0.375, 0.875, 0.1232], ["Si", 0.625, 0.125, 0.1232], ["Si", 0.875, 0.375, 0.1232], ["Si", 0.625, 0.625, 0.1232], ["Si", 0.875, 0.875, 0.1232], ["Si", 0.993, 0.0051, 0.0804], ["Si", 0.2464, 0.2523, 0.0801], ["Si", 0.0032, 0.4982, 0.0798], ["Si", 0.2468, 0.7507, 0.0828], ["Si", 0.4949, 0.0092, 0.081], ["Si", 0.7529, 0.2443, 0.0812], ["Si", 0.5008, 0.5036, 0.0831], ["Si", 0.7475, 0.7499, 0.0818], ["Si", 0.1269, 0.3739, 0.0347], ["Si", 0.3696, 0.1334, 0.0365], ["Si", 0.1159, 0.8723, 0.0426], ["Si", 0.3767, 0.6295, 0.0423], ["Si", 0.6238, 0.3727, 0.0446], ["Si", 0.8687, 0.1242, 0.0332], ["Si", 0.6205, 0.8793, 0.0422], ["Si", 0.8661, 0.6179, 0.0402], ["Si", 0.9765, 0.2717, 0.991], ["Si", 0.2542, 0.9785, 0.0017], ["Si", 0.9705, 0.7639, 0.0018], ["Si", 0.2803, 0.4928, 0.999], ["Si", 0.4874, 0.2857, 0.9986], ["Si", 0.7442, 0.976, 0.9938], ["Si", 0.4757, 0.7808, 0.0015], ["Si", 0.7573, 0.4718, 0.9998], ["Ga", 0.4624, 0.3728, 0.4968], ["N", 0.4574, 0.0662, 0.5793], ["Ga", 0.9311, 0.5017, 0.7078], ["Ga", 0.4522, 0.5792, 0.7032], ["O", 0.5679, 0.2069, 0.8776], ["Al", 0.4558, 0.1053, 0.8616], ["O", 0.9362, 0.6627, 0.7297], ["O", 0.5669, 0.7125, 0.6844], ["Al", 0.895, 0.8272, 0.9309], ["Ga", 0.8564, 0.5087, 0.832], ["O", 0.7051, 0.9032, 0.5648], ["Ga", 0.896, 0.2539, 0.814], ["O", 0.179, 0.693, 0.7602], ["Al", 0.9342, 0.3084, 0.9023], ["Ga", 0.074, 0.7687, 0.7219], ["O", 0.5724, 0.8069, 0.8682], ["O", 0.1233, 0.1237, 0.4198], ["O", 0.1781, 0.4294, 0.5311], ["Al", 0.26, 0.9417, 0.9121], ["O", 0.3797, 0.197, 0.7647], ["O", 0.3316, 0.8961, 0.809], ["O", 0.6926, 0.5364, 0.8681], ["O", 0.3138, 0.7786, 0.4506], ["O", 0.9749, 0.5372, 0.5655], ["O", 0.0259, 0.4555, 0.4651], ["Al", 0.3219, 0.0656, 0.7978], ["Ga", 0.6352, 0.3794, 0.7186], ["O", 0.5479, 0.9787, 0.7224], ["O", 0.3852, 0.8408, 0.6365], ["Ga", 0.5327, 0.1106, 0.7605], ["O", 0.2803, 0.7805, 0.8956], ["O", 0.2475, 0.3006, 0.4519], ["O", 0.8025, 0.2802, 0.4498], ["O", 0.4843, 0.1542, 0.6596], ["Ga", 0.8738, 0.9394, 0.5713], ["N", 0.4205, 0.9699, 0.8927], ["O", 0.485, 0.3962, 0.8297], ["O", 0.135, 0.6287, 0.4283], ["Al", 0.6155, 0.0813, 0.6834], ["O", 0.9864, 0.8886, 0.7524], ["Al", 0.5407, 0.7939, 0.6399], ["Ga", 0.5197, 0.5019, 0.9466], ["O", 0.1437, 0.0258, 0.883], ["N", 0.9423, 0.0039, 0.6166], ["N", 0.432, 0.3641, 0.5947], ["N", 0.2646, 0.4391, 0.8007], ["O", 0.6139, 0.9463, 0.6436], ["Ga", 0.4317, 0.3169, 0.6521], ["Ga", 0.3259, 0.7439, 0.7836], ["Ga", 0.9317, 0.3223, 0.4815], ["N", 0.0106, 0.2239, 0.943], ["Ga", 0.3516, 0.6622, 0.5373], ["O", 0.161, 0.8246, 0.5973], ["Al", 0.4026, 0.3593, 0.7825], ["O", 0.438, 0.7204, 0.7434], ["Ga", 0.9064, 0.8028, 0.4857], ["O", 0.3685, 0.8822, 0.9916], ["Al", 0.6111, 0.7737, 0.5527], ["Al", 0.8579, 0.1434, 0.6295], ["Ga", 0.9954, 0.4386, 0.61], ["N", 0.9771, 0.9031, 0.5279], ["Ga", 0.6449, 0.3478, 0.853], ["O", 0.1498, 0.0744, 0.7924], ["O", 0.0172, 0.5009, 0.8082], ["O", 0.8717, 0.3822, 0.9841], ["O", 0.9315, 0.9699, 0.9154], ["Ga", 0.6678, 0.1655, 0.9248], ["O", 0.7023, 0.8096, 0.7552], ["N", 0.1867, 0.0012, 0.9572], ["O", 0.2236, 0.506, 0.8749], ["O", 0.5862, 0.2566, 0.5232], ["N", 0.6738, 0.003, 0.9468], ["Al", 0.1456, 0.1323, 0.8451], ["N", 0.7713, 0.3653, 0.8139], ["Ga", 0.1473, 0.5243, 0.7703], ["Ga", 0.8517, 0.7619, 0.7672], ["O", 0.4631, 0.9879, 0.4601], ["Al", 0.4052, 0.82, 0.8582], ["O", 0.251, 0.9394, 0.5156], ["O", 0.7764, 0.132, 0.6758], ["O", 0.3082, 0.157, 0.843], ["O", 0.0037, 0.7307, 0.955], ["O", 0.8361, 0.3807, 0.523], ["O", 0.7068, 0.4632, 0.5798], ["N", 0.2187, 0.0618, 0.6455], ["Ga", 0.8726, 0.2213, 0.7173], ["Ga", 0.1308, 0.411, 0.8408], ["O", 0.8478, 0.8597, 0.9848], ["O", 0.5723, 0.2492, 0.9604], ["O", 0.8225, 0.1093, 0.5126], ["N", 0.6878, 0.5178, 0.9555], ["Ga", 0.5611, 0.6427, 0.4888], ["O", 0.4806, 0.4089, 0.4452], ["Ga", 0.1757, 0.1819, 0.6813], ["Ga", 0.6154, 0.0277, 0.5927], ["Ga", 0.7, 0.7089, 0.8574], ["O", 0.1834, 0.6799, 0.5231], ["Ga", 0.2769, 0.4455, 0.5807], ["O", 0.3864, 0.6713, 0.83], ["O", 0.5714, 0.6937, 0.5979], ["O", 0.6228, 0.2062, 0.727], ["Al", 0.372, 0.884, 0.486], ["O", 0.7739, 0.8059, 0.4545], ["O", 0.4925, 0.4497, 0.7461], ["Ga", 0.5425, 0.507, 0.5801], ["O", 0.295, 0.5922, 0.6724], ["O", 0.8215, 0.6798, 0.8169], ["Ga", 0.5535, 0.8966, 0.9237], ["N", 0.0333, 0.15, 0.7093], ["O", 0.5272, 0.7547, 0.9553], ["O", 0.347, 0.2608, 0.5215], ["N", 0.6157, 0.6188, 0.4361], ["N", 0.0334, 0.2624, 0.8513], ["Al", 0.4547, 0.2191, 0.5589], ["O", 0.7298, 0.155, 0.5935], ["O", 0.7017, 0.6656, 0.5263], ["O", 0.8927, 0.1401, 0.7731], ["N", 0.4741, 0.7778, 0.5183], ["O", 0.4335, 0.5522, 0.9008], ["O", 0.3091, 0.6171, 0.5913], ["Ga", 0.0966, 0.9437, 0.6343], ["O", 0.136, 0.8021, 0.6718], ["Al", 0.0256, 0.0534, 0.7565], ["O", 0.9026, 0.2949, 0.6088], ["O", 0.9146, 0.4724, 0.8903], ["O", 0.8043, 0.719, 0.9035], ["O", 0.9772, 0.9682, 0.453], ["Al", 0.0728, 0.5587, 0.5181], ["O", 0.2757, 0.3252, 0.68], ["Ga", 0.2719, 0.6197, 0.9147], ["N", 0.6366, 0.1312, 0.4323], ["Al", 0.5686, 0.8123, 0.729], ["O", 0.9382, 0.6442, 0.5016], ["Al", 0.1988, 0.2898, 0.5009], ["Al", 0.375, 0.5129, 0.8483], ["O", 0.2202, 0.5774, 0.9635], ["O", 0.7777, 0.2672, 0.8976], ["O", 0.5364, 0.4399, 0.673], ["Al", 0.054, 0.0625, 0.9298], ["N", 0.4703, 0.5259, 0.5252], ["N", 0.4066, 0.4128, 0.9799], ["Ga", 0.1436, 0.8435, 0.5413], ["Ga", 0.6889, 0.1681, 0.4846], ["Al", 0.2576, 0.7316, 0.6337], ["O", 0.0086, 0.5216, 0.6579], ["Ga", 0.8215, 0.5514, 0.5384], ["Al", 0.9705, 0.0568, 0.4979], ["N", 0.8097, 0.3843, 0.715], ["O", 0.0511, 0.206, 0.5008], ["Ga", 0.3741, 0.0266, 0.6274], ["O", 0.1003, 0.4614, 0.7216], ["Ga", 0.7686, 0.3058, 0.569], ["Al", 0.7878, 0.5541, 0.9134], ["O", 0.5003, 0.0571, 0.8109], ["O", 0.1617, 0.4086, 0.6187], ["Al", 0.1788, 0.4671, 0.6724]]}, "definitions": "The barrier for holes is the channel's valence edge less the insulator's, and that for electrons is the insulator's conduction edge less the channel's. By our own rule, the glass's valence edge passes over one filled level for every 20 anions, which in oxides usually puts it 0.2 to 0.7 eV under the highest, and with nitrogen can put it further. Its conduction edge passes over up to as many empty levels that are spread over fewer than ten atoms.", "notes_on_the_results": {"why_null": "Most of this design's stacks have no gap, so charge can cross their interfaces and pin the line-up. The mean barriers are left null, as are those of each stack with no gap."}, "run_times": ["r²SCAN and HSE06 on the channel's crystal in our DFT code (8 atoms): 26 s on 16 vCPUs (Intel Xeon).", "melt, quench and vibrations of the glass with PET-MAD, 6 runs (130 atoms): 3,123 to 5,122 s each on 4 vCPUs (AMD EPYC).", "r²SCAN relaxation of the glass in our DFT code, 6 runs (130 atoms): 196 to 687 s each on 16 vCPUs (AMD EPYC).", "levels of the glass in our DFT code, once with HSE06 and twice with dielectric-dependent PBE0, 6 runs (130 atoms): 336 to 909 s each on 16 vCPUs (AMD EPYC, Intel Xeon).", "melt and quench of the insulator on the channel with PET-MAD, 10 runs (244 atoms): 573 to 1,745 s each on 16 vCPUs (AMD EPYC, Intel Xeon).", "r²SCAN relaxation of the stack in our DFT code, 10 runs (244 atoms): 119 to 172 s each on 16 vCPUs (AMD EPYC, Intel Xeon)."]}